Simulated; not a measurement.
{"formula": "Pt3P2", "space_group": "C2/c", "property": "orbital make-up of the electronic states", "method": {"name": "r²SCAN, with Löwdin's projections of the states", "program": "our DFT code", "known_error": "In our tests on 61 crystals, our DFT code and VASP agreed within 0.05 eV on a centre and 1 point on a share nine times in ten, but another choice of orbitals often changes a share by 10 to 60% of itself, and typically moves a centre by 0.1 eV, or by 0.3 for an early metal's d and 0.7 for a metal's p."}, "notes": ["Our DFT code projects the states on free atoms' orbitals, made orthogonal by Löwdin's method, and our own script averages over energy, so counts and shares are approximate.", "A shell's centre is the mean energy of the middle 80% of its filled states, over all its element's atoms, and its marks are the means around their 10% and 90% points. Its count includes its share of the bonds, so a formally empty shell has one too.", "Energies are from the Fermi level, and states are counted down to −12 eV, or −17 for P 3p. A shell may have gaps between its marks, so its centre is a mean and needn't be a level. Weight in a distant band can pull a mark far out, and the centre too.", "Densities of states are of both spins, and are converged to about 5%, except beside narrow peaks and in dips. Those at the Fermi level are averaged over about 0.1 eV, so beside a steep edge they take in its tail.", "The rest of the states lies in shells that aren't named, such as most elements' outer s, or in no orbital, as between the atoms. Most metals' empty p shells aren't projected on, so their neighbours' counts and shares take in part of that weight.", "These states are calculated without spin–orbit coupling, which would split Pt 5d."], "structure": {"cell": {"a": 11.488, "b": 5.901, "c": 5.203, "beta": 117.44}, "sites": [["Pt", "4e", 0, 0.0498, 0.25], ["Pt", "8f", 0.1245, 0.4038, 0.6639], ["P", "8f", 0.1537, 0.217, 0.1078]], "relaxed_in": "r²SCAN", "starting_structure": "a calculated one from the Alexandria database"}, "values": {"filled_shells": {"Pt 5d": {"electrons_per_atom": 8.7, "centre_eV": -4.15, "lower_mark_eV": -6.8, "upper_mark_eV": -1.8}, "P 3p": {"electrons_per_atom": 3.4, "centre_eV": -5.28, "lower_mark_eV": -8.0, "upper_mark_eV": -1.1}}, "states_at_the_fermi_level_per_eV_per_atom": 0.25, "mean_states_per_eV_per_atom_in_ranges_from_the_fermi_level": {"−1.5 to 0 eV": 0.43, "−0.3 to 0 eV": 0.3, "0 to 0.3 eV": 0.27, "0 to 1.5 eV": 0.37}, "shares_at_the_fermi_level_percent": {"Pt 5d": 48, "P 3p": 34, "the rest": 18}, "states_at_the_fermi_level_per_eV_per_atom_of_its_element": {"Pt 5d": 0.2, "P 3p": 0.21}}, "ground_state": {"method": "r²SCAN", "program": "our DFT code", "energy_above_hull_meV_per_atom": 96, "magnetic_order": "none"}, "notes_on_the_results": {"notes": ["Within 1.5 eV of the Fermi level the density of states, per eV and atom and averaged over about 0.1 eV, is highest (0.70) at the lower end of that range. Within 1.5 eV of the Fermi level it is lowest (0.24) at +0.05 eV."]}, "run_times": {"this_property": ["Our DFT code, r²SCAN single point with density of states (10 atoms, 392 k-points, 2,366-point k-mesh for the density of states): 64 s on 16 vCPUs (Intel Xeon)."]}}